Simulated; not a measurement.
{"formula": "Ba2TiO4", "space_group": "P2_1/c", "property": "relaxed structure and ground state", "method": {"name": "vdW-DF2", "program": "VASP 6.6.1", "in_general": "The crystal is relaxed with density functional theory in VASP, a plane-wave PAW code, using vdW-DF2, a nonlocal van der Waals functional, with spin. DFT starts from a learned potential's guess (PET-MAD or PET-OMat) where that lies near the starting structure, and from the starting structure too where the guess goes far. A few collinear magnetic orders are tried wherever a moment survives, and the relaxation keeps the starting symmetry unless such an order lowers it. All this is at 0 K, for perfectly ordered crystals, without zero-point energy, spin–orbit coupling or a Hubbard U. VASP gives the energies, forces and stresses, and our own optimiser moves the atoms and the cell, with the stress corrected for the finite cutoff."}, "structure": {"cell": {"a": 6.308, "b": 7.839, "c": 12.146, "beta": 117.57}, "sites": [["Ba", "4e", 0.024, -0.0025, 0.2992], ["Ba", "4e", 0.3066, 0.1611, 0.0739], ["Ti", "4e", 0.3445, 0.7201, 0.0832], ["O", "4e", 0.1444, 0.675, 0.637], ["O", "4e", 0.2646, 0.68, 0.4296], ["O", "4e", 0.2773, 0.0074, 0.5636], ["O", "4e", 0.3339, 0.2436, 0.8093]], "relaxed_in": "vdW-DF2", "starting_structure": "a measured one from the Crystallography Open Database", "before_relaxation": {"space_group": "P2_1/c", "cell": {"a": 6.096, "b": 7.681, "c": 11.902, "beta": 117.77}, "sites": [["Ba", "4e", 0.0285, 0.0002, 0.3006], ["Ba", "4e", 0.31, 0.1588, 0.0754], ["Ti", "4e", 0.3413, 0.7202, 0.0824], ["O", "4e", 0.1445, 0.6757, 0.6396], ["O", "4e", 0.2505, 0.6801, 0.4267], ["O", "4e", 0.2872, 0.0066, 0.569], ["O", "4e", 0.3333, 0.2366, 0.8143]]}}, "values": {"volume_Å3_per_atom": 19.01, "density_g_per_cm3": 4.82, "formation_energy_eV_per_atom": -3.396, "band_gap_eV": 4.06, "least_direct_gap_eV": 4.14, "magnetic_order": "none"}, "measured": ["Measured at an unlisted temperature: a = 6.096 Å, b = 7.681 Å, c = 11.902 Å and β = 117.77° (Wu and Brown, Acta Crystallographica B 29, 2009, 1973; COD 2107242). The relaxed volume is 8.0% larger. In the measured cell, the relaxed fractional coordinates put every atom within 0.09 Å of its measured place."], "notes_on_the_results": {"notes": ["Relaxed Ba₂TiO₄: space group P2_1/c, 28 atoms in the primitive cell, 19.01 Å³ per atom, 4.82 g/cm³", "Neighbours: Ba1 has 8 O at 2.77 to 3.05 Å. Ba2 has 7 O at 2.60 to 3.36 Å [1 more O at 3.59 Å]. Ti has 4 O (1 at 1.82 and 3 at 1.86 Å) [TiO₄ tetrahedron, angles 105 to 113°]. O1 and O2 have 1 Ti at 1.86 Å and 4 Ba at 2.73 to 3.14 Å. O3 has 1 Ti at 1.82 Å and 3 Ba (1 at 2.60, 1 at 2.85 and 1 at 3.05 Å). O4 has 1 Ti at 1.86 Å and 4 Ba (3 at 2.77 to 2.88 and 1 at 3.36 Å). The shortest Ba–Ti distance is 3.46 Å and Ba–Ba 4.00 Å.", "Formation energy: −3.396 eV per atom, from bcc Ba (space group Im-3m), hcp Ti (space group P6_3/mmc) and O₂ molecules.", "Magnetism: no moments survive from a start with parallel spins.", "Band gap (vdW-DF2): 4.06 eV, indirect, from the zone-boundary point k = (0.5, 0, 0) to Γ. The least direct gap is 4.14 eV, at Γ. Here k is in the reciprocal axes of the conventional cell."]}, "run_times": {"this_calculation": ["VASP, vdW-DF2 single point, 2 runs (28 atoms): 2.4 min (12 k-points, spin-polarised, light settings) and 4.6 min (40 k-points) on 32 vCPUs (AMD EPYC).", "The learned potential PET-OMat, finite-difference Hessian to precondition DFT's relaxation (28 atoms): 12 s on 4 vCPUs (AMD EPYC).", "VASP, vdW-DF2 relaxation (28 atoms, 12 k-points, 4 steps): 5.2 min on 32 vCPUs (AMD EPYC).", "VASP, vdW-DF2 single point with band energies (28 atoms, 24 k-points, bands at 96 k-points): 15 min on 32 vCPUs (AMD EPYC).", "Together these used 15 vCPU-hours."]}}